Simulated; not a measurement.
{"material": "Nb5Ge3", "space_group": "P6_3/mcm (193)", "method": "Plane-wave PAW DFT in our DFT code, on a perfect, fully ordered crystal, which may really be disordered, or stable only at another pressure or temperature. The main method, r²SCAN, relaxed it at 0 K within its space group, and searched its primitive cell for a lower electronic or magnetic state. Its Fermi surface is in r²SCAN, PBEsol, LAK (the meta-GGA of Lebeda, Aschebrock and Kümmel), HSE06 and r²SCAN with spin–orbit coupling, all from that structure and any moments, with no further search. Spin–orbit coupling is left out unless it's named. The interpolated bands were cut into sheets at a row of energies, for a thermal mean at 295 K, and Chambers's formula was summed over the electrons' semiclassical orbits on them, without magnetic breakdown. Except in any section on phonons, the scattering isn't calculated. Every state is assumed to have either the same mean free path λ or the same relaxation time, whose size then cancels from the weak-field Hall coefficient. In r²SCAN, PBEsol, LAK, HSE06 and r²SCAN with spin–orbit coupling the sheets are the program's coarser ones, since the run with the usual ones failed. The Hall tensors for assumed scattering in r²SCAN, PBEsol, LAK, HSE06 and r²SCAN with spin–orbit coupling, at 295 K, and any bands' parts of them, come instead from further runs, in which our own code summed the weak-field limit of Chambers's formula over the sheets' triangles, with no orbits. Those sheets were cut at the usual accuracy.", "definitions": "The Hall tensor R is that of E = (R B) × J, and is negative for electrons. Its mean is a third of its trace. The Hall density is 1/|eR|, from that mean, and counts the carriers only for a single round pocket. ρλ is the resistivity times an equal path, and its mean is that of the mean conductivity. The Hall mobility is the size of the mean R over the mean resistivity, so in an anisotropic metal it mixes directions. It's left out where the anisotropy is extreme, or puts it above the mobility for every choice of axes. The ballistic conductance is per area of the named plane. x lies along a, y in the plane of a and b, and z at right angles to both.", "tests": "Our tests, as shares of a Hall tensor's largest component (or of 0.5e-10 m³/C, if that is more), for assumed scattering: in the main method, finer meshes and sheets moved about 4,000 metals' tensors at 0 K by a median 0.3%, about one in 100 by over 10%, and the worst by 56%. Our own sum over the triangles stands in for the orbits where the usual sheets failed, where ρλ differs over tenfold between directions, or where the tensors at 0 and 295 K lie very far apart. In PBEsol, VASP with BoltzTraP2 repeated 131 cells of up to 8 atoms within a median 2.5% for equal paths and 5% for equal times, though a tenth were over about 20% off, and the worst 73%. The finer settings moved the mean transverse magnetoresistance at 100 T nm by a median 0.3% of itself and up to 20%, where it's over 0.001%. HSE06's k-mesh is twice as coarse as the others', and neither it nor the phonons' meshes were tested.", "lab_check": "Our Hall coefficients missed their lab check, which was fixed beforehand for equal paths. In 15 nonmagnetic compounds at room temperature, two of them silicides and none an aluminide, the main method's differed from the measured ones by a median 59%, with one sign wrong, and 5 of 14 elements' signs were wrong too. For equal times the compounds' differed by 57%, with no sign wrong. With the phonons' own scattering they differed by 39%, with no sign wrong, in the 14 that gave a value. Most of the measurements are of films or were read off figures, and three doubtful ones were left out. Other studies of three of our worst misses, which we looked for only afterwards, differ from those used by up to tenfold and lie nearer to ours, so these figures may overstate our errors up to twofold.", "series": ["The Ge–Nb system: Hall coefficients", "Crystals in P6_3/mcm with 6 Ge and 4+6 X in the primitive cell: Hall coefficients"], "doubts": ["Some of these results are doubtful; see the notes after them."], "with_the_phonons'_scattering": "Its phonons weren't calculated, so its stability is unchecked too.", "Hall_coefficient_at_295_K_for_assumed_scattering_1e-10_m3_C": {"r²SCAN": {"equal_mean_free_paths": {"field along a": 9.69, "field along c": -9.14, "mean": 3.41}, "equal_relaxation_times": {"field along a": 2.34, "field along c": -10.1, "mean": -1.82}}, "PBEsol": {"equal_mean_free_paths": {"field along a": 9.59, "field along c": -4.68, "mean": 4.83}, "equal_relaxation_times": {"field along a": 4.1, "field along c": -6.81, "mean": 0.462}}, "LAK": {"equal_mean_free_paths": {"field along a": 7.54, "field along c": -11.9, "mean": 1.06}, "equal_relaxation_times": {"field along a": -2.09, "field along c": -12.3, "mean": -5.51}}, "HSE06": {"equal_mean_free_paths": {"field along a": 7.26, "field along c": -15.0, "mean": -0.153}, "equal_relaxation_times": {"field along a": -4.45, "field along c": -14.0, "mean": -7.62}}, "r²SCAN with spin–orbit coupling": {"equal_mean_free_paths": {"field along a": 9.55, "field along c": -9.62, "mean": 3.16}, "equal_relaxation_times": {"field along a": 0.992, "field along c": -12.8, "mean": -3.62}}}, "its_mean_for_equal_paths": {"sign": "The methods disagree on its sign.", "range_across_methods_1e-10_m3_C": 4.98, "as_percent_of_their_mean_size": 200.0, "equal_times_give_the_opposite_sign_in": ["r²SCAN", "LAK", "r²SCAN with spin–orbit coupling"]}, "from_that_mean": {"PBEsol": {"sign": "as of holes", "Hall_density_1e22_per_cm3": 1.29, "Hall_density_per_atom": 0.219, "Hall_mobility_for_each_nm_of_path_cm2_V_s": 1.77}}, "by_band_in_r²SCAN_for_equal_paths": {"about": "The bands near the Fermi level, upwards in energy, but for those with next to no part. Two that a screw axis sticks together on a face of the zone count as one.", "bands": [{"percent_of_the_conductivity": 0.9, "part_of_the_mean_Hall_coefficient_1e-10_m3_C": 0.439}, {"percent_of_the_conductivity": 97.3, "part_of_the_mean_Hall_coefficient_1e-10_m3_C": 4.45}, {"percent_of_the_conductivity": 1.7, "part_of_the_mean_Hall_coefficient_1e-10_m3_C": -1.48}]}, "magnetoresistance": {"about": "The rise of the resistivity in a field, in % and to no finer than 0.001, for equal paths. It depends only on the field times the path. A mean is over fields and currents along x, y and z. These values have no lab check.", "transverse_mean": {"r²SCAN": {"100 T nm": 4.9, "1000 T nm": 89.0}, "PBEsol": {"100 T nm": 5.3, "1000 T nm": 96.0}, "LAK": {"100 T nm": 4.8, "1000 T nm": 85.0}, "HSE06": {"100 T nm": 4.5, "1000 T nm": 81.0}, "r²SCAN with spin–orbit coupling": {"100 T nm": 4.1, "1000 T nm": 89.0}}, "longitudinal_mean": {"r²SCAN": {"100 T nm": 2.3, "1000 T nm": 39.0}, "PBEsol": {"100 T nm": 2.5, "1000 T nm": 38.0}, "LAK": {"100 T nm": 2.3, "1000 T nm": 40.0}, "HSE06": {"100 T nm": 2.3, "1000 T nm": 41.0}, "r²SCAN with spin–orbit coupling": {"100 T nm": 1.9, "1000 T nm": 36.0}}, "in_r²SCAN_at_100_T_nm": {"field along x": {"current along x": 2.9, "current along y": 5.5, "current along z": 4.1}, "field along y": {"current along x": 5.5, "current along y": 2.9, "current along z": 4.1}, "field along z": {"current along x": 5.0, "current along y": 5.0, "current along z": 1.2}}}, "Fermi_surface": {"r²SCAN": {"rho_lambda_1e-16_ohm_m2": {"along a": 34.1, "along c": 20.7, "mean": 28.0}, "mean_speed_1e5_m_s": 2.69, "ballistic_conductance_1e15_S_m2": {"(0001)": 0.314, "(10-10)": 0.231, "(11-20)": 0.232, "(10-11)": 0.295}}, "PBEsol": {"rho_lambda_1e-16_ohm_m2": {"along a": 33.3, "along c": 20.1, "mean": 27.3}, "mean_speed_1e5_m_s": 2.42, "ballistic_conductance_1e15_S_m2": {"(0001)": 0.319, "(10-10)": 0.236, "(11-20)": 0.236, "(10-11)": 0.305}}, "LAK": {"rho_lambda_1e-16_ohm_m2": {"along a": 35.3, "along c": 20.7, "mean": 28.6}, "mean_speed_1e5_m_s": 2.85, "ballistic_conductance_1e15_S_m2": {"(0001)": 0.314, "(10-10)": 0.226, "(11-20)": 0.226, "(10-11)": 0.291}}, "HSE06": {"rho_lambda_1e-16_ohm_m2": {"along a": 36.7, "along c": 20.7, "mean": 29.2}, "mean_speed_1e5_m_s": 3.38, "ballistic_conductance_1e15_S_m2": {"(0001)": 0.316, "(10-10)": 0.22, "(11-20)": 0.22, "(10-11)": 0.286}}, "r²SCAN with spin–orbit coupling": {"rho_lambda_1e-16_ohm_m2": {"along a": 38.5, "along c": 22.4, "mean": 31.1}, "mean_speed_1e5_m_s": 2.42, "ballistic_conductance_1e15_S_m2": {"(0001)": 0.29, "(10-10)": 0.206, "(11-20)": 0.208, "(10-11)": 0.268}}}, "at_0_K": {"Hall_coefficient_1e-10_m3_C": {"r²SCAN": {"equal_mean_free_paths": {"field along a": 12.4, "field along c": 2.75, "mean": 9.22}, "equal_relaxation_times": {"field along a": 5.03, "field along c": -3.06, "mean": 2.33}}}, "largest_change_of_a_component_with_finer_meshes_and_sheets_in_r²SCAN": {"equal_mean_free_paths": {"1e-10_m3_C": 0.078, "percent_of_the_largest_component": 0.6}, "equal_relaxation_times": {"1e-10_m3_C": 0.045, "percent_of_the_largest_component": 0.9}}}, "copper_calculated_likewise": {"Hall_coefficient_at_295_K_1e-10_m3_C": {"with_the_phonons'_scattering": {"r²SCAN": -0.399, "PBEsol": -0.389, "RPBE": -0.477}, "equal_mean_free_paths": {"r²SCAN": -0.357, "PBEsol": -0.358, "LAK": -0.35, "HSE06": -0.375}, "equal_relaxation_times": {"r²SCAN": -0.452, "PBEsol": -0.453, "LAK": -0.444, "HSE06": -0.472}}, "transverse_magnetoresistance_at_100_T_nm_percent": {"r²SCAN": 0.027, "PBEsol": 0.027, "LAK": 0.027, "HSE06": 0.028}}, "structure_in_r²SCAN": {"conventional_cell": {"lengths_A": [7.6728, 7.6728, 5.3094], "angles_deg": [90.0, 90.0, 120.0]}, "primitive_vectors_A": [[7.6728, 0.0, 0.0], [-3.8364, 6.6449, 0.0], [0.0, 0.0, 5.3094]], "fractional_sites": [["Nb", 0.3333, 0.6667, 0.0], ["Nb", 0.6667, 0.3333, 0.5], ["Nb", 0.6667, 0.3333, 0.0], ["Nb", 0.3333, 0.6667, 0.5], ["Nb", 0.2495, 0.0, 0.25], ["Nb", 0.0, 0.2495, 0.25], ["Nb", 0.7505, 0.7505, 0.25], ["Nb", 0.7505, 0.0, 0.75], ["Nb", 0.0, 0.7505, 0.75], ["Nb", 0.2495, 0.2495, 0.75], ["Ge", 0.6087, 0.0, 0.25], ["Ge", 0.0, 0.6087, 0.25], ["Ge", 0.3913, 0.3913, 0.25], ["Ge", 0.3913, 0.0, 0.75], ["Ge", 0.0, 0.3913, 0.75], ["Ge", 0.6087, 0.6087, 0.75]]}, "notes_on_the_results": {"doubts": ["In HSE06 the program warned of a possible lower state, with a gap or unpaired spins, though true metals can get that warning too. None was searched for.", "The mean Hall coefficient's sign depends on the scattering: r²SCAN's for equal paths is the opposite of that for equal times, and so may be wrong."]}, "run_times": ["r²SCAN relaxation of the crystal, with a search for lower electronic states, in our DFT code (16 atoms): 149 s on 32 vCPUs (Intel Xeon).", "r²SCAN Fermi sheets at 295 K, with their orbits in a magnetic field, in our DFT code, in which at least one calculation stopped for want of memory: 58 s on 16 vCPUs (AMD EPYC).", "r²SCAN Fermi sheets at 295 K, with their orbits in a magnetic field, in our DFT code (16 atoms): 114 s on 16 vCPUs (Intel Xeon).", "r²SCAN Fermi sheets at 0 K, with their orbits in a magnetic field, in our DFT code, 2 runs (16 atoms): 22 to 43 s each on 16 vCPUs (AMD EPYC).", "PBEsol Fermi sheets at 295 K, with their orbits in a magnetic field, in our DFT code, in which at least one calculation stopped for want of memory: 81 s on 16 vCPUs (AMD EPYC 9755).", "PBEsol Fermi sheets at 295 K, with their orbits in a magnetic field, in our DFT code (16 atoms): 67 s on 16 vCPUs (AMD EPYC).", "LAK Fermi sheets at 295 K, with their orbits in a magnetic field, in our DFT code, in which at least one calculation stopped for want of memory: 125 s on 16 vCPUs (Intel Xeon).", "LAK Fermi sheets at 295 K, with their orbits in a magnetic field, in our DFT code (16 atoms): 105 s on 16 vCPUs (Intel Xeon).", "HSE06 Fermi sheets at 295 K, with their orbits in a magnetic field, in our DFT code, in which at least one calculation stopped for want of memory: 192 s on 16 vCPUs (AMD EPYC 9755).", "HSE06 Fermi sheets at 295 K, with their orbits in a magnetic field, in our DFT code (16 atoms): 66 s on 16 vCPUs (AMD EPYC).", "r²SCAN with spin–orbit coupling Fermi sheets at 295 K, with their orbits in a magnetic field, in our DFT code, in which at least one calculation stopped for want of memory: 622 s on 16 vCPUs (Intel Xeon).", "r²SCAN with spin–orbit coupling Fermi sheets at 295 K, with their orbits in a magnetic field, in our DFT code (16 atoms): 362 s on 16 vCPUs (AMD EPYC).", "r²SCAN Fermi sheets at 295 K, for the sum over their triangles, in our DFT code (16 atoms): 585 s on 16 vCPUs (Intel Xeon).", "PBEsol Fermi sheets at 295 K, for the sum over their triangles, in our DFT code (16 atoms): 504 s on 16 vCPUs (Intel Xeon).", "LAK Fermi sheets at 295 K, for the sum over their triangles, in our DFT code (16 atoms): 252 s on 16 vCPUs (AMD EPYC).", "HSE06 Fermi sheets at 295 K, for the sum over their triangles, in our DFT code (16 atoms): 603 s on 16 vCPUs (AMD EPYC 9755).", "r²SCAN with spin–orbit coupling Fermi sheets at 295 K, for the sum over their triangles, in our DFT code, in which at least one calculation stopped for want of memory: 152 s on 16 vCPUs (AMD EPYC).", "r²SCAN with spin–orbit coupling Fermi sheets at 295 K, for the sum over their triangles, in our DFT code, in which at least one calculation stopped for want of memory: 173 s on 32 vCPUs (Intel Xeon).", "r²SCAN with spin–orbit coupling Fermi sheets at 295 K, for the sum over their triangles, in our DFT code (16 atoms): 556 s on 32 vCPUs (AMD EPYC)."]}